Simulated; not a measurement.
{"formula": "CoRh3Zn2", "space_group": "P4/mmm", "property": "optical response and colour of a metal", "method": {"name": "r²SCAN", "program": "dft", "known_error": "In our tests on 21 metals, its reflectance near 633 nm missed the measured one by 4 percentage points in the median, but by 19 to 28 in copper, TiN and AuAl₂, and in an earlier test by 38 in VN."}, "notes": ["The spectrum is that of independent particles, without local fields or spin–orbit coupling. The free electrons' damping isn't calculated, but taken as 0.1 eV. The transitions between bands are smeared by 0.1 eV, and their lifetimes, which would smooth peaks and dips, are left out.", "A reflectance is a flat surface's at normal incidence, and the colour is that of its mirror reflection in daylight. They and ε are means over polarisations. The film is free-standing and has that mean ε, and the sunlight is AM1.5G. The sphere is far smaller than the wavelength, and a value for a range is a mean over photon energy.", "These are the figures of the magnetic order that is given, and can change much with that order. The plasma energy and colour can be far off if the moments are false.", "The lowest plasmon is taken as the first energy at which ε₁ rises through zero with an ε₂ under 2, or under 5 if that zero is sharp. The strongest peak of energy loss can lie far higher. Over 8 eV ε₁ often grazes zero, so the plasmon can be many eV wide, and another zero could have counted. Its energy hasn't been tested against measurement.", "The remaining notes are on the crystal's structure and ground state.", "r²SCAN puts the magnetic metals Cr, Fe and Co too low in energy beside many of their compounds, so one that has been made can seem unstable, most of all where that element is among its competing phases.", "r²SCAN can give a metal moments that are too large, or that the real one lacks, and can choose the wrong order."], "caution": "The crystal's structure or ground state is in some doubt; see the notes after the results.", "values": {"unscreened_plasma_energy_of_free_electrons_eV": 5.41, "least_unscreened_plasma_energy_over_polarisations_eV": 4.8, "polarisation_of_plasmon_and_onset": "across c", "lowest_plasmon_eV": 18.37, "interband_onset_eV": null, "reflectance_percent": {"450 nm": 58, "550 nm": 60, "633 nm": 60, "650 nm": 60}, "permittivity_at_633_nm": {"ε1": -4.4, "ε2": 23}, "interband_ε2": {"0.5 eV": 31, "0.75 eV": 36, "1 eV": 53, "1.25 eV": 34, "1.5 eV": 29, "2 eV": 22, "3 eV": 12, "5 eV": 5.0}, "plasmonic_quality_−ε1/ε2_at_633_nm": 0.2, "colour_CIELAB": {"L*": 82, "a*": -1, "b*": 1, "C*": 2}, "sunlight_absorbed_by_an_opaque_piece_percent": 36, "daylight_through_a_10_nm_film_percent": 20, "width_of_hyperbolic_range_eV": 0.0, "absorption_of_a_small_sphere_in_water_um2_per_um3": {"400 to 700 nm": 15, "700 to 1350 nm": 4.3}, "mean_interband_ε2_from_800_to_2500_nm": 38}, "structure": {"cell": {"a": 2.979, "c": 8.945}, "sites": [["Co", "1a", 0, 0, 0], ["Rh", "1d", 0.5, 0.5, 0.5], ["Rh", "2h", 0.5, 0.5, 0.1614], ["Zn", "2g", 0, 0, 0.3344]], "relaxed_in": "r²SCAN", "starting_structure": "a calculated one from the Alexandria database"}, "ground_state": {"method": "r²SCAN", "program": "dft", "energy_above_hull_meV_per_atom": 8, "magnetic_order": "ferromagnetic"}, "notes_on_the_results": {"notes": ["The free electrons' plasma energy is 5.41 eV (5.7 across c and 4.8 along c). The plasmon is given for light polarised across c, where the crystal conducts best. That polarisation's ε₁ first rises through zero at 5.32 eV, but with an ε₂ of 4.8 that is too damped to count as a plasmon. With such a loss a zero counts only if its width is under a fifth of its energy, and this one's width is 2.93 eV. The lowest zero that is sharp, or has little loss, is the plasmon at 18.37 eV.", "Up to 8 eV, the mean ε₂ of the transitions between bands has a local peak of 53 at 1.0 eV. For light polarised across c, the ε₂ of the transitions between bands is already over 1 at 0.3 eV, the lowest energy that is looked at, so no onset is given. A clear window, in which it stays under 1 just above the plasmon, is looked for only where the plasmon lies under 5 eV.", "The absorption of a small sphere of it in water has no strong, clear peak between 0.5 and 5 eV, but rises to 83 μm² per μm³ by 5 eV. The sphere's plasmon needs ε₁ near −3.5 and a small ε₂.", "From 5.32 eV to 6.21 eV, ε₁ is negative for one polarisation and positive for another, and that is the widest of several such stretches. But to count as hyperbolic it has to be larger in size than ε₂ in both, and no such range is 0.05 eV wide. Within that stretch it comes nearest at 5.96 eV, where ε is 0.55 + 5.5i across c and −0.70 + 4.8i along c.", "The remaining notes are on the crystal's structure and ground state.", "The ground state leaves out spin–orbit coupling, which is strong on Rh, and can change or remove the moments, and with them the order and any gap."]}, "run_times": {"this_property": ["r²SCAN single point with independent-particle optics (6 atoms, 1,152 k-points, 96 bands, k·p interpolation between the k-points, spin-polarised): 2.8 min on 4 vCPUs (AMD EPYC)."]}}